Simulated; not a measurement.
{"formula": "K2AgVS4", "space_group": "Fddd", "property": "relaxed structure and ground state", "method": {"name": "HSEsol", "program": "dft", "in_general": "The crystal is relaxed with density functional theory in a plane-wave PAW code, using HSEsol, a hybrid of PBEsol with a quarter of exact exchange at short range, with spin. DFT starts from a learned potential's guess (PET-MAD or PET-OMat) where that lies near the starting structure, and from the starting structure too where the guess goes far. A few collinear magnetic orders are tried wherever a moment survives, and the relaxation keeps the starting symmetry unless such an order lowers it. All this is at 0 K, for perfectly ordered crystals, without zero-point energy, spin–orbit coupling, a Hubbard U or long-range dispersion forces. Here r²SCAN relaxes each crystal first and searches its magnetic orders. HSEsol then relaxes it again on a coarser k-mesh, and its energy is corrected to the usual mesh by the change that r²SCAN shows between the two. In HSE06, where we tested it, that leaves an error of about 2 meV per atom in an insulator, and up to 20 in a metal. Where both functionals give a crystal no moments and a gap of over 0.15 eV, and r²SCAN shows that the coarser mesh displaces its structure, that is corrected in the same way.", "caveats": ["HSEsol keeps HSE06's screening length, which HSE06's authors chose partly by its agreement with 13 solids' measured band gaps, and this crystal may have been among them."]}, "structure": {"origin_choice": 2, "cell": {"a": 5.736, "b": 12.913, "c": 22.06}, "sites": [["K", "16g", 0.125, 0.125, 0.4439], ["Ag", "8a", 0.125, 0.125, 0.125], ["V", "8b", 0.125, 0.125, 0.625], ["S", "32h", 0.0771, 0.2752, 0.9322]], "relaxed_in": "HSEsol", "starting_structure": "a measured one from the Crystallography Open Database", "before_relaxation": {"space_group": "Fddd", "origin_choice": 2, "cell": {"a": 5.807, "b": 12.939, "c": 22.296}, "sites": [["K", "16g", 0.125, 0.125, 0.4442], ["Ag", "8a", 0.125, 0.125, 0.125], ["V", "8b", 0.125, 0.125, 0.625], ["S", "32h", 0.0781, 0.2739, 0.9324]]}}, "values": {"volume_Å3_per_atom": 25.53, "density_g_per_cm3": 2.97, "formation_energy_eV_per_atom": -1.052, "band_gap_eV": 2.31, "least_direct_gap_eV": 2.43, "magnetic_order": "none"}, "measured": ["Measured at an unlisted temperature: a = 5.807 Å, b = 12.939 Å and c = 22.296 Å (Bensch and Dürichen, Chemische Berichte, 1996; COD 1509426). The relaxed volume is 2.5% smaller. In the measured cell, the relaxed fractional coordinates put every atom within 0.02 Å of its measured place."], "notes_on_the_results": {"notes": ["Relaxed K₂AgVS₄: space group Fddd, 16 atoms in the primitive cell, 25.53 Å³ per atom, 2.97 g/cm³", "Neighbours: K has 8 S at 3.24 to 3.70 Å. Ag has 4 S at 2.48 Å and 2 V at 2.87 Å [AgS₄ tetrahedron, angles 93 to 119°]. V has 4 S at 2.14 Å and 2 Ag at 2.87 Å [VS₄ tetrahedron, angles 106 to 115°]. S has 1 V at 2.14 Å, 1 Ag at 2.48 Å (V–S–Ag 76°) and 4 K at 3.24 to 3.70 Å. The shortest K–Ag distance is 3.85 Å and K–V 3.85 Å.", "Formation energy: −1.052 eV per atom, from bcc K (space group Im-3m), fcc Ag (space group Fm-3m), bcc V (space group Im-3m, ferromagnetic in the lowest state that our search found in HSEsol, unlike the real metal) and orthorhombic S₈ (space group Fddd).", "Magnetism: no moments.", "r²SCAN had relaxed the crystal to 26.32 Å³ per atom.", "Band gap (HSEsol): 2.31 eV, indirect, from a point near k = (0.49, 0, 0) to Γ. The least direct gap is 2.43 eV, at a point near k = (0.49, 0, 0). On this structure r²SCAN's gap is 1.58 eV, and its least direct gap is 1.68 eV. Here k is in the reciprocal axes of the conventional cell."]}, "run_times": {"this_calculation": ["r²SCAN single point, 4 runs (16 atoms): from 11 s (15 k-points) to 21 s (120 k-points) on 4 vCPUs, summing to 63 s.", "r²SCAN relaxation (16 atoms, 20 k-points, 5 steps): 13 s on 4 vCPUs (AMD EPYC).", "HSEsol relaxation (16 atoms, 15 k-points, 4 steps): 2.0 min on 16 vCPUs (AMD EPYC).", "r²SCAN single point with band energies (16 atoms, 20 k-points, bands at 43 k-points): 7 s on 16 vCPUs (AMD EPYC).", "r²SCAN single point with band energies, 2 runs (16 atoms, 20 k-points): 14 s (bands at 23 k-points) and 16 s (bands at 22 k-points) on 4 vCPUs (AMD EPYC).", "HSEsol single point with band energies (16 atoms, 30 k-points, bands at 1 k-point): 81 s on 16 vCPUs (AMD EPYC).", "Together these used 62 vCPU-minutes."]}}